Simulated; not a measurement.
{"formula": "Y3AsO6", "space_group": "Cmc2_1", "property": "band gap under pressure", "method": {"name": "r²SCAN, from cells of slightly less and more volume with the shape and atoms relaxed, at 0 K", "program": "dft", "known_error": "In our tests of r²SCAN on nine mostly stiff crystals without moments, the gap's dE/d ln V was on average 1.0 eV from the measured one and its dE/dP 7 meV per GPa, though a soft crystal's error per GPa can be many times that."}, "notes": ["The remaining notes are on the crystal's structure and ground state.", "The gap in r²SCAN is typically 20 to 30% too narrow, by our tests."], "caution": "Some of these results are doubtful; see the notes after them.", "values": {"gap_slope_with_pressure_meV_per_GPa": -31.0, "gap_slope_with_log_volume_eV": 3.72, "least_direct_gap_slope_with_log_volume_eV": null, "hydrostatic_bulk_modulus_GPa": 120}, "structure": {"cell": {"a": 8.775, "b": 11.015, "c": 5.864}, "sites": [["Y", "4a", 0, 0.0973, 0], ["Y", "8b", 0.1952, 0.3924, 0.0406], ["As", "4a", 0, 0.3243, 0.5922], ["O", "4a", 0, 0.279, 0.1281], ["O", "4a", 0, 0.4611, 0.7704], ["O", "8b", 0.1536, 0.2447, 0.7266], ["O", "8b", 0.1637, 0.0133, 0.2692]], "relaxed_in": "r²SCAN", "starting_structure": "a calculated one from the Alexandria database"}, "ground_state": {"method": "r²SCAN", "program": "dft", "energy_above_hull_meV_per_atom": 72, "band_gap_eV": 3.24, "magnetic_order": "none"}, "notes_on_the_results": {"notes": ["With 2% less and more volume (steps of 0.02 in ln V), and the shape and atoms relaxed, the pressure changes by +2.49 and −2.29 GPa, which is a bulk modulus of 120 GPa. Each 1% of volume changes a by 0.29%, b by 0.33% and c by 0.38%.", "The r²SCAN gap changes by −77 meV when squeezed and by +72 meV when stretched, so dE/d ln V is 3.72 eV and dE/dP is −31.0 meV per GPa.", "The least direct gap changes by −101 meV when squeezed and by +68 meV when stretched. Those make no single slope. The squeezed side alone gives a dE/d ln V of 5.06 eV and the stretched side 3.40, and neither counts as a result.", "A small strain leads to a lower energy, so the structure may be unstable, and these results are for it with its symmetry kept."]}, "run_times": {"this_property": ["r²SCAN relaxation in a fixed cell, 6 runs (20 atoms, 160 k-points): from 22 s (1 step) to 74 s (6 steps) on 16 vCPUs (Intel Xeon), summing to 4.2 min.", "r²SCAN single point with band energies, 3 runs (20 atoms, 36 k-points): from 12 s (bands at 42 k-points) to 15 s (bands at 61 k-points) on 16 vCPUs (Intel Xeon), summing to 40 s.", "Together these used 77 vCPU-minutes."]}}